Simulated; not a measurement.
{"formula": "V5Cr5P6", "space_group": "Amm2", "property": "Bader charges", "method": {"name": "r²SCAN, with Bader's analysis of the density", "program": "our DFT code", "known_error": "In our tests on over 100 crystals, our DFT code's and VASP's mean charges of an element differed by 0.01 e in the median, and by about 0.3 e at most, in perchlorates, where our DFT code's match a calculation with all the electrons."}, "notes": ["Sites are numbered by element in the order of the structure's list, and are given only where an element's atoms differ by 0.05 e or more.", "A Bader charge is not an oxidation state: in a salt it's usually smaller, and in an alloy it also counts how the atoms share the space.", "Our own script averages the atoms' charges, and gives any maximum of the density on a bond between two like atoms of a non-metal or metalloid to those atoms.", "Electrons between the atoms, as in an electride, count as an atom's unless the density has a maximum there.", "The remaining notes are on the crystal's structure and ground state.", "r²SCAN puts the magnetic metals Cr, Fe and Co too low in energy beside many of their compounds, so one that has been made can seem unstable, most of all where that element is among its competing phases.", "r²SCAN can give a metal moments that are too large, or that the real one lacks, and can choose the wrong order."], "caution": "The crystal's structure or ground state is in some doubt; see the notes after the results.", "structure": {"cell": {"a": 4.796, "b": 11.786, "c": 6.801}, "sites": [["V", "2a", 0, 0, 0], ["V", "4d", 0, 0.127, 0.3831], ["V", "4e", 0.5, 0.1266, 0.1309], ["Cr", "2b", 0.5, 0, 0.511], ["Cr", "8f", 0.2509, 0.1662, 0.7546], ["P", "2a", 0, 0, 0.6445], ["P", "2b", 0.5, 0, 0.8678], ["P", "4d", 0, 0.1947, 0.0605], ["P", "4e", 0.5, 0.1947, 0.4512]], "relaxed_in": "r²SCAN", "starting_structure": "a calculated one from the Alexandria database"}, "values": {"mean_charges_e": {"V": 1.0, "Cr": 0.71, "P": -1.43}, "charges_of_unlike_sites_e": {"P1": -1.39, "P2": -1.44, "P3": -1.45, "P4": -1.41}, "mean_basin_volumes_Å3": {"V": 10.3, "Cr": 9.4, "P": 15.6}}, "ground_state": {"method": "r²SCAN", "program": "our DFT code", "energy_above_hull_meV_per_atom": 94, "magnetic_order": "ferromagnetic", "kind_of_order_is_decided_in_this_method": false}, "notes_on_the_results": {"notes": ["The remaining notes are on the crystal's structure and ground state.", "The magnetic order is undecided, since the lowest states are too close to rank with confidence."]}, "run_times": {"this_property": ["Our DFT code, r²SCAN single point with Bader charges (16 atoms, 480 k-points, spin-polarised): 62 s on 16 vCPUs (AMD EPYC)."]}}